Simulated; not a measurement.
{"material": "amorphous Ba₀.₅Y₀.₅O₁.₀₇N₀.₁₂ on Si", "family": "amorphous insulators on silicon, germanium and other cubic channels", "design": {"channel": "Si", "host": "Y", "guest": "Ba", "share": 0.5, "nitrogen": 0.1}, "what": "one cell of amorphous Ba₀.₅Y₀.₅O₁.₀₇N₀.₁₂", "formula": "Ba21Y21N5O45", "method": "Quenched from the melt with the learned potential PET-MAD, which also gave the vibrations, and relaxed with its cell in r²SCAN (our DFT code). The gap with vibrations is from one snapshot, so its difference from the gap at rest is noisy. A gap is at Γ. It passes over one filled level for every 20 anions, and up to as many empty ones that are spread over fewer than ten atoms. The optical permittivity is from r²SCAN in VASP.", "check_against_measurements": {"summary": "This method failed its check, against internal photoemission from one group on 12 channels and photoemission from seven groups on silicon. Between channels, a change in the insulator's conduction edge over the channel's valence edge was 0.68 eV off (root mean square), where 0.5 was allowed and predicting no change gives 0.70. A change of insulator was 0.69 eV off for electrons, against 0.64, and 0.87 for holes, against 0.92. Without silica, both were about twice as far off as predicting no change. Against internal photoemission, the conduction edges of insulators other than silica lay 0.5 eV too low on silicon, on average, and 0.5 eV too high on germanium. Barriers for holes were 0.7 eV too high on average, and Al₂O₃'s and HfO₂'s on silicon 0.9 to 2.3 eV too high. Nine of the alloy channels weren't compared, SiGe among them. The channel's gap, which the barrier for electrons subtracts, is unchecked, as are the density, the permittivity and the bonds.", "properties": {}}, "caveats": ["By our own rule, a cell is partly crystallised if its cations' strongest Bragg peak is over half a perfect crystal's. Glassy ones have 0.15 to 0.4 of it, and some lie between.", "The hybrid's gaps of these glasses can miss those of real films by about 2 eV either way. Silica's is 9.9 eV against a measured 8.9 (Afanas'ev and Stesmans, 2000)."], "quench_ps": 13.8, "partly_crystallised": false, "density_g_cm3": 4.968, "optical_permittivity_zz": 3.869, "gap_ev": {"r2scan": 1.632, "hse06": 2.286, "dielectric_dependent_pbe0": 3.057, "dielectric_dependent_pbe0_with_vibrations": 3.045}, "cations": {"Ba": {"anions_around": 4.857, "median_bond_angstrom": 2.681}, "Y": {"anions_around": 5.095, "median_bond_angstrom": 2.249}}, "largest_force_left_ev_angstrom": 0.046, "structure_from_learned_potential": {"lattice_angstrom": [[12.32, 0.0, 0.0], [0.0, 12.32, 0.0], [0.0, 0.0, 12.32]], "sites_fractional": [["Ba", 0.3356, 0.5466, 0.6629], ["Y", 0.8079, 0.9545, 0.9207], ["Y", 0.7854, 0.6809, 0.326], ["Ba", 0.2527, 0.9957, 0.3366], ["Y", 0.2305, 0.0287, 0.8152], ["Ba", 0.5097, 0.5679, 0.3304], ["Y", 0.4959, 0.8449, 0.223], ["Y", 0.0228, 0.7896, 0.7848], ["O", 0.1177, 0.8463, 0.2257], ["Ba", 0.0008, 0.6981, 0.0653], ["O", 0.6092, 0.429, 0.4571], ["O", 0.2079, 0.6123, 0.1203], ["Ba", 0.9751, 0.002, 0.6005], ["Y", 0.4702, 0.8235, 0.5139], ["N", 0.6045, 0.9255, 0.585], ["O", 0.5025, 0.1729, 0.4546], ["O", 0.2698, 0.3838, 0.0223], ["Ba", 0.1049, 0.5052, 0.2999], ["O", 0.1097, 0.8432, 0.9344], ["Y", 0.0302, 0.787, 0.3738], ["Ba", 0.6569, 0.1923, 0.8666], ["O", 0.1035, 0.9303, 0.4517], ["Ba", 0.8323, 0.4953, 0.8406], ["O", 0.7036, 0.5384, 0.2423], ["O", 0.8585, 0.8415, 0.385], ["Y", 0.5244, 0.3267, 0.5704], ["Y", 0.3491, 0.1335, 0.554], ["O", 0.6647, 0.79, 0.2404], ["Ba", 0.7867, 0.4028, 0.3731], ["Y", 0.6452, 0.0893, 0.5308], ["O", 0.557, 0.0123, 0.1958], ["Ba", 0.5242, 0.2154, 0.2343], ["O", 0.3562, 0.8974, 0.1208], ["Ba", 0.9911, 0.5474, 0.5918], ["O", 0.008, 0.2036, 0.6716], ["O", 0.0518, 0.3753, 0.4642], ["Y", 0.1621, 0.2996, 0.6012], ["Y", 0.5634, 0.5302, 0.8466], ["O", 0.3543, 0.7506, 0.6283], ["Ba", 0.0501, 0.9774, 0.0735], ["O", 0.7418, 0.2947, 0.1673], ["O", 0.0428, 0.7517, 0.5978], ["O", 0.6647, 0.6491, 0.7441], ["O", 0.8806, 0.9003, 0.7664], ["O", 0.9947, 0.3346, 0.9785], ["O", 0.9532, 0.6412, 0.277], ["N", 0.6311, 0.949, 0.9387], ["O", 0.8176, 0.1463, 0.4929], ["O", 0.3464, 0.3299, 0.5793], ["O", 0.5296, 0.4656, 0.6833], ["Y", 0.9901, 0.2072, 0.8526], ["Ba", 0.0121, 0.184, 0.3965], ["O", 0.012, 0.1761, 0.1945], ["Y", 0.207, 0.8354, 0.5736], ["O", 0.4311, 0.681, 0.1583], ["O", 0.3336, 0.9603, 0.5233], ["O", 0.4878, 0.4273, 0.169], ["Y", 0.4689, 0.0081, 0.0239], ["Y", 0.8203, 0.267, 0.6397], ["O", 0.4159, 0.1708, 0.041], ["N", 0.6415, 0.2124, 0.6578], ["Ba", 0.7665, 0.9636, 0.2397], ["O", 0.8574, 0.8644, 0.063], ["Y", 0.648, 0.4349, 0.0987], ["O", 0.1522, 0.4416, 0.7002], ["O", 0.5777, 0.3695, 0.9332], ["O", 0.1424, 0.9235, 0.7094], ["O", 0.6928, 0.557, 0.981], ["O", 0.1788, 0.6733, 0.3785], ["O", 0.8817, 0.1098, 0.974], ["O", 0.2075, 0.1686, 0.46], ["Ba", 0.3017, 0.771, 0.9512], ["Ba", 0.7709, 0.7988, 0.5926], ["O", 0.808, 0.4381, 0.6279], ["Y", 0.2622, 0.7397, 0.2325], ["N", 0.3948, 0.5691, 0.8944], ["Ba", 0.6747, 0.7412, 0.0402], ["O", 0.8316, 0.2738, 0.8136], ["Ba", 0.5374, 0.8523, 0.7728], ["Ba", 0.1319, 0.4852, 0.8985], ["Y", 0.3677, 0.5247, 0.0704], ["Ba", 0.2117, 0.2191, 0.0937], ["N", 0.9862, 0.6314, 0.8574], ["O", 0.8057, 0.6079, 0.4818], ["O", 0.3884, 0.8153, 0.3521], ["O", 0.1323, 0.1193, 0.9306], ["Ba", 0.3865, 0.3036, 0.8715], ["O", 0.5808, 0.6836, 0.4918], ["O", 0.3764, 0.9525, 0.8762], ["Y", 0.8941, 0.2437, 0.09], ["Y", 0.6642, 0.555, 0.5881], ["O", 0.2719, 0.1634, 0.713]]}, "structure_after_r2scan": {"lattice_angstrom": [[12.106, 0.259, -0.022], [0.259, 12.645, -0.096], [-0.022, -0.096, 12.106]], "sites_fractional": [["Ba", 0.3206, 0.5489, 0.6656], ["Y", 0.8159, 0.9696, 0.9201], ["Y", 0.7707, 0.6785, 0.3303], ["Ba", 0.2501, 0.9877, 0.3309], ["Y", 0.2358, 0.0301, 0.8068], ["Ba", 0.4969, 0.5642, 0.3356], ["Y", 0.4958, 0.8327, 0.2107], ["Y", 0.0242, 0.7886, 0.7853], ["O", 0.1141, 0.8341, 0.2282], ["Ba", 0.0049, 0.7079, 0.0722], ["O", 0.6044, 0.4303, 0.4576], ["O", 0.2001, 0.6005, 0.1281], ["Ba", 0.9705, 0.0033, 0.6025], ["Y", 0.4763, 0.8259, 0.509], ["N", 0.6068, 0.9299, 0.5824], ["O", 0.5092, 0.177, 0.4553], ["O", 0.2679, 0.3825, 0.0202], ["Ba", 0.0989, 0.5033, 0.2967], ["O", 0.114, 0.8331, 0.9374], ["Y", 0.0243, 0.7788, 0.3817], ["Ba", 0.6602, 0.2054, 0.8802], ["O", 0.0996, 0.9246, 0.4512], ["Ba", 0.8247, 0.5013, 0.8387], ["O", 0.6969, 0.5346, 0.2514], ["O", 0.8491, 0.8332, 0.3934], ["Y", 0.5249, 0.3292, 0.5728], ["Y", 0.3577, 0.1289, 0.5489], ["O", 0.6727, 0.7831, 0.21], ["Ba", 0.7892, 0.4042, 0.3775], ["Y", 0.6504, 0.0917, 0.5353], ["O", 0.5502, 0.0037, 0.2022], ["Ba", 0.5266, 0.2174, 0.2326], ["O", 0.3553, 0.9008, 0.1158], ["Ba", 0.9893, 0.544, 0.5933], ["O", 0.0085, 0.2009, 0.6707], ["O", 0.0502, 0.3738, 0.4663], ["Y", 0.1642, 0.2952, 0.603], ["Y", 0.5511, 0.5329, 0.846], ["O", 0.3636, 0.7474, 0.6207], ["Ba", 0.0666, 0.9776, 0.0748], ["O", 0.7365, 0.2973, 0.1626], ["O", 0.0472, 0.7476, 0.595], ["O", 0.6614, 0.6477, 0.7451], ["O", 0.8816, 0.9017, 0.766], ["O", 0.0071, 0.3296, 0.9965], ["O", 0.9463, 0.6427, 0.2776], ["N", 0.6376, 0.9575, 0.9411], ["O", 0.8204, 0.1463, 0.4976], ["O", 0.3453, 0.3266, 0.5846], ["O", 0.5214, 0.4748, 0.677], ["Y", 0.9995, 0.2163, 0.8547], ["Ba", 0.0127, 0.1843, 0.4011], ["O", 0.0141, 0.1661, 0.1967], ["Y", 0.2104, 0.8352, 0.5722], ["O", 0.4212, 0.6769, 0.1506], ["O", 0.3357, 0.9587, 0.5232], ["O", 0.4811, 0.4286, 0.1764], ["Y", 0.4716, 0.0106, 0.0272], ["Y", 0.8202, 0.2696, 0.6447], ["O", 0.4212, 0.173, 0.0407], ["N", 0.6422, 0.2149, 0.6664], ["Ba", 0.7616, 0.9553, 0.2384], ["O", 0.8746, 0.8842, 0.0618], ["Y", 0.6419, 0.4415, 0.1028], ["O", 0.1441, 0.4271, 0.7152], ["O", 0.5654, 0.3792, 0.9347], ["O", 0.1435, 0.9197, 0.7123], ["O", 0.6772, 0.5606, 0.9835], ["O", 0.1795, 0.6623, 0.3828], ["O", 0.8885, 0.1202, 0.9654], ["O", 0.2146, 0.1659, 0.453], ["Ba", 0.3122, 0.7737, 0.9488], ["Ba", 0.7765, 0.7952, 0.5949], ["O", 0.7996, 0.4359, 0.6263], ["Y", 0.259, 0.7279, 0.2389], ["N", 0.3754, 0.5665, 0.8862], ["Ba", 0.7142, 0.7458, 0.0068], ["O", 0.8367, 0.2889, 0.8211], ["Ba", 0.5452, 0.8639, 0.7721], ["Ba", 0.1223, 0.4914, 0.9112], ["Y", 0.3612, 0.5209, 0.0669], ["Ba", 0.2103, 0.2249, 0.0958], ["N", 0.97, 0.6406, 0.8602], ["O", 0.8127, 0.6001, 0.4852], ["O", 0.3889, 0.8099, 0.3474], ["O", 0.1405, 0.1195, 0.929], ["Ba", 0.3789, 0.3038, 0.8623], ["O", 0.6008, 0.6917, 0.4689], ["O", 0.3811, 0.9543, 0.8736], ["Y", 0.8957, 0.2414, 0.0934], ["Y", 0.661, 0.5578, 0.5845], ["O", 0.2733, 0.1614, 0.7072]]}, "run_times": ["r²SCAN and HSE06 on the channel's crystal in our DFT code (8 atoms): 26 s on 16 vCPUs (Intel Xeon).", "melt, quench and vibrations of the glass with PET-MAD, 6 runs (92 atoms): 1,623 to 1,756 s each on 4 vCPUs (AMD EPYC).", "r²SCAN relaxation of the glass in our DFT code, 6 runs (92 atoms): 208 to 946 s each on 16 vCPUs (AMD EPYC, Intel Xeon).", "levels of the glass in our DFT code, once with HSE06 and twice with dielectric-dependent PBE0, 6 runs (92 atoms): 275 to 505 s each on 16 vCPUs (AMD EPYC, Intel Xeon).", "melt and quench of the insulator on the channel with PET-MAD, 10 runs (204 atoms): 777 to 1,339 s each on 16 vCPUs (AMD EPYC).", "r²SCAN relaxation of the stack in our DFT code, 10 runs (204 atoms): 144 to 577 s each on 16 vCPUs (AMD EPYC, Intel Xeon)."]}